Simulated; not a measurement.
{"formula": "C2H4N4S", "space_group": "P2_1/c", "property": "refractive index and optical absorption", "method": {"name": "r²SCAN+rVV10 by independent particles, moved to HSE06's gap, without excitons, local fields, phonons or spin–orbit coupling", "program": "dft", "known_error": "In our tests on three crystals of molecules or rare-gas atoms the refractive index was 6 to 9% too high, partly because their relaxed cells are denser than the measured ones."}, "notes": ["Local fields, which are strong in a molecule or a molecular ion, would lower the index most along its bonds, and can halve the birefringence.", "The onsets rest on HSE06's gap, which is too narrow in such crystals, and leave out excitons, which lower a real edge and so take back much of that error, or reverse it. In our two tests, that gap lay 0.3 and 0.4 eV above the measured edge of absorption.", "Coordinates of k are in the reciprocal axes of the conventional cell.", "The remaining notes are on the crystal's structure and ground state.", "In a crystal of molecules, the gap in r²SCAN+rVV10 was typically 35 to 45% narrower than by G₀W₀ in our tests."], "values": {"refractive_index_at_long_wavelengths": 1.87, "electronic_permittivity": 3.48, "refractive_index_at_589_nm": 1.91, "refractive_index_at_589_nm_by_polarisation": {"along a": 1.7, "along b": 2.0, "perpendicular to the ab plane": 2.03}, "birefringence_at_long_wavelengths": 0.302, "birefringence_at_589_nm": 0.337, "abbe_number": 24, "onset_of_direct_absorption_at_1_per_μm_eV": 4.52, "onset_above_band_gap_eV": 0.05, "onset_of_direct_absorption_at_10_per_μm_eV": 4.58, "direct_absorption_at_589_nm_per_μm": 0, "efficiency_of_an_ideal_solar_cell_0.5_μm_thick_by_direct_absorption_percent": 0.0}, "structure": {"cell": {"a": 3.799, "b": 10.666, "c": 11.152, "beta": 107.19}, "sites": [["C", "4e", 0.0164, 0.1256, 0.3539], ["C", "4e", 0.3164, 0.5106, 0.3014], ["H", "4e", 0.193, 0.1047, 0.5437], ["H", "4e", 0.339, 0.2426, 0.4856], ["H", "4e", 0.3521, 0.6357, 0.7037], ["H", "4e", 0.347, 0.5881, 0.5549], ["N", "4e", 0.1753, 0.5204, 0.174], ["N", "4e", 0.1812, 0.1645, 0.4705], ["N", "4e", 0.2473, 0.599, 0.3743], ["N", "4e", 0.4856, 0.593, 0.6486], ["S", "4e", 0.0169, 0.2073, 0.2179]], "relaxed_in": "r²SCAN+rVV10", "starting_structure": "a measured one from the Crystallography Open Database"}, "ground_state": {"method": "r²SCAN+rVV10", "program": "dft", "energy_above_hull_meV_per_atom": 84, "magnetic_order": "none"}, "notes_on_the_results": {"notes": ["Every transition is moved up by 0.89 eV, which makes the least direct gap 4.52 eV, as in HSE06. The band gap in HSE06 is 4.47 eV, and without phonons nothing is absorbed between the two.", "The transition across r²SCAN+rVV10's least direct gap, at a point near k = (0.38, 0, −0.09), is weak: its Kane energy 2|p|²/m is 0.31 eV, as a mean over polarisations. The first transition at that point whose mean Kane energy is 1 eV or more lies 1.08 eV higher. But absorption is strong just above that gap, so the transition across the least direct gap doesn't describe the edge.", "Some polarisation reaches 1 per μm at 4.52 eV, and at 4.75 eV all of them do, a spread of 0.23 eV. The first polarisation lies perpendicular to the ab plane and the last nearly perpendicular to the bc plane, 81° apart.", "Up to 12 eV, the mean ε₂, smoothed by 0.1 eV, has 5 peaks, of which the lowest in energy and the most prominent are 3.7 at 4.9 eV, 6.4 at 6.3 eV, 3.1 at 9.3 eV and 3.4 at 10.3 eV."]}, "run_times": {"this_property": ["HSE06 single point with band energies (44 atoms, 12 k-points, bands at 6 k-points): 18 s on 16 vCPUs (AMD EPYC).", "r²SCAN+rVV10 single point with independent-particle optics (44 atoms, 40 k-points, 20-point k-mesh for the optics, 182 bands, k·p interpolation between the k-points): 17 s on 16 vCPUs (AMD EPYC).", "r²SCAN+rVV10 single point with independent-particle optics (44 atoms, 40 k-points, 1 k-point for the optics, 67 empty bands): 14 s on 16 vCPUs (AMD EPYC).", "Together these used 13 vCPU-minutes."]}}